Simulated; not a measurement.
{"formula": "MgSc2HfS6", "space_group": "R3", "property": "refractive index and optical absorption", "method": {"name": "r²SCAN by independent particles, moved to HSE06's gap, without excitons, local fields, phonons or spin–orbit coupling", "program": "dft", "known_error": "In our tests on 54 crystals with direct gaps over 1.2 eV, it missed the refractive index measured below the gap by 3% on average, while Abbe numbers were about a quarter too high, and absorption near the edge was often only half the measured."}, "notes": ["The onsets share the error of HSE06's gap. In our tests on 150 semiconductors to which it gave 1 to 4 eV, HSE06 missed the measured gap by 0.3 eV on average, and was up to about 1 eV too narrow in ionic ones.", "The remaining notes are on the crystal's structure and ground state.", "The gap in r²SCAN is typically 20 to 30% too narrow, by our tests."], "structure": {"cell": {"a": 6.434, "c": 17.585}, "sites": [["Mg", "3a", 0, 0, 0], ["Sc", "3a", 0, 0, 0.195], ["Sc", "3a", 0, 0, 0.6977], ["Hf", "3a", 0, 0, 0.5061], ["S", "9b", 0.009, 0.3179, 0.1008], ["S", "9b", 0.0296, 0.6725, 0.2673]], "relaxed_in": "r²SCAN", "starting_structure": "a calculated one from the Alexandria database"}, "values": {"refractive_index_at_long_wavelengths": 2.6, "electronic_permittivity": 6.75, "refractive_index_at_589_nm": 2.83, "refractive_index_at_589_nm_by_polarisation": {"across c": 2.82, "along c": 2.85}, "birefringence_at_long_wavelengths": 0.013, "birefringence_at_589_nm": 0.035, "abbe_number": 7.8, "onset_of_direct_absorption_at_1_per_μm_eV": 2.88, "onset_above_band_gap_eV": 0.25, "onset_of_direct_absorption_at_10_per_μm_eV": 3.13, "direct_absorption_at_589_nm_per_μm": 0, "efficiency_of_an_ideal_solar_cell_0.5_μm_thick_by_direct_absorption_percent": 5.5}, "ground_state": {"method": "r²SCAN", "program": "dft", "energy_above_hull_meV_per_atom": 51, "magnetic_order": "none"}, "notes_on_the_results": {"notes": ["Every transition is moved up by 0.67 eV, which makes the least direct gap 2.85 eV, as in HSE06. The band gap in HSE06 is 2.63 eV, and without phonons nothing is absorbed between the two.", "The transition across r²SCAN's least direct gap, at Γ, is allowed: its Kane energy 2|p|²/m is 1.07 eV, as a mean over polarisations (0.00 across c and 3.2 along c).", "Some polarisation reaches 1 per μm at 2.85 eV, and at 2.95 eV all of them do, a spread of 0.10 eV. By axis, it is first reached at 2.95 eV across c and 2.85 eV along c.", "Up to 10 eV, the mean ε₂, smoothed, has peaks of 9.9 at 4.0 eV and 7.0 at 6.9 eV.", "Sunlight (AM1.5G) offers 4.7 mA/cm² above the band gap of 2.63 eV, of which a film 500 nm thick on a mirror, with no reflection at its front, absorbs 2.6 by direct transitions. With only the radiative loss of a perfect absorber with that gap, a film's efficiency would be 5.5%."]}, "run_times": {"this_property": ["HSE06 single point (10 atoms, 4×4×4 k-mesh): 17 s on 16 vCPUs (AMD EPYC).", "r²SCAN single point with independent-particle optics, 2 runs (10 atoms, 98 k-points): 20 s (1 k-point for the optics, 32 empty bands) and 2.3 min (56 empty bands) on 4 vCPUs (AMD EPYC).", "Together these used 15 vCPU-minutes."]}}